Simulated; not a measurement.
{"formula": "C18H13N3O3", "space_group": "P-1", "property": "effective masses", "method": {"name": "r²SCAN+rVV10 without spin–orbit coupling or phonons, as the bare bands' conductivity masses, averaged over each edge's carriers at 300 K", "program": "The DFT code and BoltzTraP2 26.3.1", "known_error": "We have no test on crystals of molecules or on bands as narrow as its electrons', whose masses depend strongly on the functional, and whose real carriers often hop as small polarons."}, "notes": ["A carrier's mass is the harmonic mean over directions.", "The distance to the next band is the least at one k-point, among the states within 0.1 eV of the edge.", "A density-of-states mass gives the effective density of states at 300 K, and can lie under the conductivity mass where a band isn't parabolic.", "Values are capped at 50 mₑ. A heavier mass is only rough, and the interpolation's noise can make it far too light.", "Coordinates of k are in the reciprocal axes of the conventional cell."], "caution": "The crystal's structure or ground state is in some doubt; see the notes after the results.", "structure": {"cell": {"a": 7.01, "b": 7.857, "c": 14.589, "alpha": 80.85, "beta": 85.69, "gamma": 62.08}, "sites": [["C", "2i", 0.1545, 0.0743, 0.2331], ["C", "2i", 0.1647, 0.9347, 0.1802], ["C", "2i", 0.1746, 0.0312, 0.3275], ["C", "2i", 0.1992, 0.7487, 0.2232], ["C", "2i", 0.2025, 0.8488, 0.3748], ["C", "2i", 0.2119, 0.7058, 0.3229], ["C", "2i", 0.2189, 0.8087, 0.4724], ["C", "2i", 0.2263, 0.6055, 0.1674], ["C", "2i", 0.2306, 0.5293, 0.3726], ["C", "2i", 0.2357, 0.6357, 0.5186], ["C", "2i", 0.2475, 0.5282, 0.9444], ["C", "2i", 0.2402, 0.4958, 0.4682], ["C", "2i", 0.2669, 0.4305, 0.7905], ["C", "2i", 0.2742, 0.3833, 0.8876], ["C", "2i", 0.2878, 0.2962, 0.7346], ["C", "2i", 0.3054, 0.1975, 0.9276], ["C", "2i", 0.3189, 0.1135, 0.7765], ["C", "2i", 0.3289, 0.0617, 0.8725], ["H", "2i", 0.1334, 0.2131, 0.196], ["H", "2i", 0.1628, 0.8665, 0.0613], ["H", "2i", 0.1683, 0.1372, 0.3688], ["H", "2i", 0.2187, 0.9162, 0.5106], ["H", "2i", 0.2242, 0.6704, 0.9096], ["H", "2i", 0.2391, 0.4166, 0.3359], ["H", "2i", 0.2608, 0.4591, 0.199], ["H", "2i", 0.2509, 0.6072, 0.5935], ["H", "2i", 0.248, 0.5725, 0.7596], ["H", "2i", 0.2548, 0.3582, 0.5041], ["H", "2i", 0.2833, 0.3282, 0.6598], ["H", "2i", 0.3077, 0.1623, 1.0023], ["H", "2i", 0.3557, 0.917, 0.9024], ["O", "2i", 0.1414, 0.986, 0.0887], ["O", "2i", 0.3396, 0.0185, 0.6329], ["O", "2i", 0.3745, 0.8092, 0.7551], ["N", "2i", 0.2178, 0.6439, 0.077], ["N", "2i", 0.2493, 0.4907, 0.0338], ["N", "2i", 0.3452, 0.9715, 0.7174]], "relaxed_in": "r²SCAN+rVV10", "starting_structure": "a measured one from the Crystallography Open Database"}, "values": {"electron_mass_mₑ": 20, "electron_masses_by_direction_mₑ": {"at 6° from the normal to the bc plane": 10, "at 9° from b": 24, "at 6° from the normal to the ab plane": "over 50"}, "electron_density_of_states_mass_mₑ": 9.4, "effective_density_of_conduction_states_at_300_K_per_cm3": 7.3e+20, "conduction_bottom_at": "zone-boundary point k = (0.5, 0.5, 0)", "distance_to_the_next_conduction_band_eV": 0.13, "hole_mass_mₑ": 2.4, "hole_masses_by_direction_mₑ": {"at 6° from [101]": 1.1, "at 26° from a": 3.8, "at 8° from the normal to the ac plane": 42}, "hole_density_of_states_mass_mₑ": 4.2, "effective_density_of_valence_states_at_300_K_per_cm3": 2.2e+20, "valence_top_at": "zone-boundary point k = (0.5, 0.5, 0)", "distance_to_the_next_valence_band_eV": 0.25}, "ground_state": {"method": "r²SCAN+rVV10", "program": "dft", "energy_above_hull_meV_per_atom": 329, "magnetic_order": "none"}, "notes_on_the_results": {"notes": ["Electrons, whose edge lies at the zone-boundary point k = (0.5, 0.5, 0): 10.2 mₑ at 6° from the normal to the bc plane, 24.0 at 9° from b and 110 at 6° from the normal to the ab plane, with a harmonic mean of 20.1. Their density-of-states mass, with all bands and valleys, is 9.44 mₑ. At the edge's own wavevector, the next band lies 0.31 eV higher. Among the states within 0.1 eV of the edge, that vertical distance falls to about 0.13 eV.", "The remaining notes are on the crystal's structure and ground state.", "Its volume ends 8% smaller than in the measured structure from which it began. The calculation leaves out thermal and zero-point expansion.", "In our tests on crystals of molecules, so narrow a gap in r²SCAN+rVV10 was typically 25 to 40% narrower than HSE06's, which may itself be too narrow."]}, "run_times": {"this_property": ["r²SCAN+rVV10 single point with band energies, 6 runs (74 atoms, 18 k-points): from 11 s (bands at 1 k-point) to 88 s (bands at 301 k-points) on 16 vCPUs, summing to 4.6 min.", "BoltzTraP2, band interpolation and Boltzmann transport (74 atoms, 4 bands, 563 irreducible k-points): 4 s on 4 vCPUs (Intel Xeon).", "Together these used 74 vCPU-minutes."]}}